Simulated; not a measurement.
{"formula": "KCl", "space_group": "Fm-3m", "property": "the elastic constants, and the bulk, shear and Young's moduli", "method": {"name": "small strains, starting from the crystal as relaxed in r²SCAN", "program": "our DFT code", "run_in": "r²SCAN", "as_run": ["Our DFT code strained the relaxed crystal, in r²SCAN."], "in_general": "The cell is strained slightly along each independent direction, its atoms are relaxed, and the elastic constants are read from the stresses, in the ground state's own method and magnetic order. The moduli are Hill's means for a dense polycrystal at 0 K. They say how a perfect crystal gives at first, and nothing of when it yields or breaks. Our DFT code, VASP or ABINIT gives the forces and stresses, and our own scripts fit the constants to them. Outside our DFT code they also relax the atoms, and they correct VASP's stress for its cutoff."}, "notes": ["Our DFT code strained the relaxed crystal, in r²SCAN."], "structure": {"cell": {"a": 6.291}, "sites": [["K", "4a", 0, 0, 0], ["Cl", "4b", 0.5, 0.5, 0.5]], "relaxed_in": "r²SCAN", "starting_structure": "a measured one from the Crystallography Open Database"}, "values": {"bulk_modulus_in_GPa": 19, "shear_modulus_in_GPa": 10, "Young's_modulus_in_GPa": 27}, "notes_on_the_results": {"notes": ["Elastic constants in GPa (atoms relaxed under strains of about 1%): C₁₁ = 46.3, C₁₂ = 5.8, C₄₄ = 6.5.", "A polycrystal, by Hill's mean: bulk modulus 19.3 GPa, shear modulus 10.4 GPa, Young's modulus 26.6 GPa, Poisson's ratio 0.27."]}, "run_times": {"this_calculation": ["Our DFT code, r²SCAN relaxation in a fixed cell for the elastic constants, 2 runs (2 atoms, 7×7×7 k-mesh, 1 step): 4 s each on 4 vCPUs (Intel Xeon)."]}}